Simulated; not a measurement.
{"formula": "Y3CuGeSe7", "space_group": "P6_3", "property": "point defect", "of": {"defect": "Y vacancy"}, "method": {"name": "HSE06 supercell at one k-point, with the atoms held where r²SCAN left them after a search in PBEsol, and corrected for its size", "program": "VASP 6.6.1, with our DFT code for the band gap and the permittivities, and pydefect 0.10.1 for the correction", "known_error": "This sort of defect wasn't checked systematically, but donors' levels deeper than 0.1 eV were 0.3 eV from measured ones on average, and anion vacancies' 0.5 eV; it binds localised holes less deeply than our study in r²SCAN, by up to 2 eV in the widest gaps."}, "notes": ["Charges from +3 to −3 were calculated, in a supercell of 48 atoms whose images lie 10.3 Å apart. There, at one mean-value k-point, away from Γ, VASP relaxed 49 defect structures with PBEsol, and then, with r²SCAN, the best at each charge that the defect held. A relaxation stops, often at its first step in the second functional, once it is predicted to gain under 4 meV more in the first or 8 meV in the second, and that gain is counted. One that runs out of steps may have up to 50 meV left. The size correction (after Kumagai and Oba) uses a static permittivity of 16.2 to 16.9 by axis.", "At a charge of −1 or above, the vacancy's holes can bond the anions around it in many ways. So further starting structures brought those anions together, or moved one towards the empty site. The most promising new structures, if any, were also relaxed in r²SCAN, and count where it finds them clearly lower. A still lower one isn't ruled out.", "Only the nearest neighbours are listed, so longer bonds may be left out.", "The remaining notes are on the crystal's structure and ground state.", "r²SCAN puts Cu's and Ag's filled d levels too high, so such a compound's gap is typically 0.6 to 1.1 eV too narrow, and can close."], "caution": "Some of these results are doubtful; see the notes after them.", "structure": {"cell": {"a": 10.267, "c": 6.18}, "sites": [["Y", "6c", 0.1406, 0.3573, 0], ["Cu", "2a", 0, 0, 0.4282], ["Ge", "2b", "1/3", "2/3", 0.5832], ["Se", "2b", "1/3", "2/3", 0.2038], ["Se", "6c", 0.0938, 0.5724, 0.7456], ["Se", "6c", 0.1064, 0.2615, 0.4491]], "relaxed_in": "r²SCAN", "starting_structure": "a calculated one from the Materials Project"}, "values": {"host_band_gap_eV": 2.06, "stable_charges": null, "transition_levels": [{"charges": "+1/-2", "above_valence_band_eV": null, "below_conduction_band_eV": null}, {"charges": "-2/-3", "above_valence_band_eV": 0.88, "below_conduction_band_eV": 1.18}]}, "ground_state": {"method": "r²SCAN", "program": "our DFT code", "energy_above_hull_meV_per_atom": 9, "magnetic_order": "none"}, "notes_on_the_results": {"notes": ["VASP then ran HSE06 on seven of the defect's structures and on the perfect cell, with the atoms held. Those are the states that were stable in r²SCAN or might become so, and the hybrid hasn't tested any other charge. The valence-band top is the perfect cell's highest level, moved by r²SCAN's step from its k-point to the true top, and the gap of 2.1 eV is HSE06's by our DFT code.", "As the Fermi level rises through the gap, the defect's charge seems to go from +1 to −2, then −3. (+1/−2) isn't settled: at a charge of 0, its hole might trap itself in so polar a crystal, and no distortion that would trap it was calculated. The charge of +1 may not be stable at all, since the state at a charge of 0 may lie lower. (−2/−3) lies 0.88 eV above the valence-band top and 1.18 eV below the conduction-band bottom.", "Counting from the valence-band top, the study from r²SCAN's energies, in the same gap, has (+1/−2) unsettled at 0.46 eV; (−2/−3) at 1.02 eV. That study's energy at a charge of −2 isn't plain r²SCAN's, whose self-interaction tends to spread a carrier. The trapped hole's energy is taken from its orbital, as calculated in the same structure without that carrier.", "At a charge of −3, its 7 nearest Se (at first 2.85 to 3.22 Å away) move about 0.05 Å outwards, and its nearest Cu (at first 3.23 Å away) moves about 0.05 Å inwards. At a charge of −2, with one unpaired electron and 73% of the atoms' spin on one Cu and two Se, its 7 nearest Se (at first 2.85 to 3.22 Å away) move about 0.05 Å outwards, and its nearest Cu (at first 3.23 Å away) moves by under 0.05 Å on average. At a charge of +1, one Se atom nearby moves 2.3 Å towards the site, and then has 1 Cu at 2.28 Å and 2 Se at 2.43 to 2.56 Å.", "With self-interaction taken out, the study in r²SCAN traps a hole 1.02 eV from the valence-band top, at a charge of −2. Methods can differ by half an eV or more on such a carrier, even on one structure.", "These further numbers aren't settled. By HSE06's own states, at +3, +1, 0, −1, −2 and −3, (0/−1) lies 0.61 eV inside the valence band, and (+1/−2) lies 0.55 eV above the valence-band top."]}, "run_times": {"this_property": ["Our DFT code, r²SCAN single point (24 atoms, 36 k-points): 33 s on 4 vCPUs (AMD EPYC).", "Our DFT code, HSE06 single point with band energies (24 atoms, 45 k-points, bands at 2 k-points): 3.8 min on 32 vCPUs (AMD EPYC).", "Our DFT code, r²SCAN single point with band energies (24 atoms, 45 k-points, bands at 4 k-points): 33 s on 4 vCPUs (AMD EPYC).", "Our DFT code, r²SCAN DFPT Γ-point phonons, permittivity and Born charges with their ground state (24 atoms, 45 k-points, further k-points of its own for the field's response): 3.3 min on 16 vCPUs (AMD EPYC).", "pydefect, finite-size charge corrections, 69 runs: 2 to 3 s each on 4 vCPUs, summing to 2.5 min.", "Its runs, timed or not, include those on the perfect crystal, and the semilocal search for the defect's structures."]}}